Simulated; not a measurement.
{"formula": "U4PuO10", "space_group": "R-3m", "property": "Bader charges", "method": {"name": "r²SCAN+U (U = 1 eV on uranium and 1 eV on Pu), with Bader's analysis of the density", "program": "our DFT code", "known_error": "In our tests on over 100 crystals, our DFT code's and VASP's mean charges of an element differed by 0.01 e in the median, and by about 0.3 e at most, in perchlorates, where our DFT code's match a calculation with all the electrons."}, "notes": ["A Bader charge is not an oxidation state: in a salt it's usually smaller, and in an alloy it also counts how the atoms share the space.", "Our own script averages the atoms' charges, and gives any maximum of the density on a bond between two like atoms of a non-metal or metalloid to those atoms.", "Electrons between the atoms, as in an electride, count as an atom's unless the density has a maximum there.", "The values leave out spin–orbit coupling.", "The remaining notes are on the crystal's structure and ground state.", "The ground state's moments on uranium and plutonium are the spins alone, without the orbital moments that spin–orbit coupling brings. The real moments on uranium and plutonium, and their order, may be quite different, or they may vanish.", "r²SCAN+U can choose the wrong magnetic order, or give one to a crystal that really has none."], "caution": "The crystal's structure or ground state is in some doubt; see the notes after the results.", "structure": {"cell": {"a": 3.896, "c": 46.576}, "sites": [["U", "6c", 0, 0, 0.2002], ["U", "6c", 0, 0, 0.3996], ["Pu", "3a", 0, 0, 0], ["O", "6c", 0, 0, 0.0511], ["O", "6c", 0, 0, 0.1502], ["O", "6c", 0, 0, 0.2498], ["O", "6c", 0, 0, 0.3511], ["O", "6c", 0, 0, 0.4497]], "relaxed_in": "r²SCAN+U (U = 1 eV on uranium and 1 eV on Pu)", "starting_structure": "a calculated one from the Alexandria database"}, "values": {"mean_charges_e": {"U": 2.66, "Pu": 2.39, "O": -1.3}, "mean_basin_volumes_Å3": {"U": 15.9, "Pu": 16.1, "O": 12.4}}, "ground_state": {"method": "r²SCAN+U", "program": "our DFT code", "energy_above_hull_meV_per_atom": 13, "magnetic_order": "ferromagnetic", "kind_of_order_is_decided_in_this_method": false}, "notes_on_the_results": {"notes": ["The remaining notes are on the crystal's structure and ground state.", "The magnetic order is undecided, since the lowest states are too close to rank with confidence.", "An order of the f orbitals strains the crystal by up to 0.4% and shifts atoms by up to 0.04 Å, which is averaged out in the structure that is given.", "The crystal comes out as a metal with its U, which suits insulators: a U favours moments, and an order of charges or orbitals that would open a gap can be missed."]}, "run_times": {"this_property": ["Our DFT code, r²SCAN+U single point with Bader charges (15 atoms, 768 k-points, spin-polarised): 13 min on 16 vCPUs (Intel Xeon)."]}}